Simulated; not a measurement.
{"formula": "LaPd2As2", "space_group": "I4/mmm", "property": "surface energy and work function", "of": {"face": "(1 0 1)", "terminations": ["La, with Pd at 1.00 Å beneath it as cut", "Pd, with As at 0.52 Å beneath it as cut"]}, "method": {"name": "r²SCAN on a slab", "program": "dft", "known_error": "In our r²SCAN tests, work functions were 0.2 eV too low on average and up to 0.7 (37 faces of 16 crystals), and five elements' mean surface energies within 21% of measurement; compounds' are untested."}, "notes": ["The surface stress is rough: in our test on one face of a metal, it went from 0.8 to 1.9 N/m with the mesh and the thickness.", "The cut breaks 16.4 La–As (3.31 Å), 16.4 La–Pd (3.39 Å), 8.2 Pd–As (2.55 Å) and 8.2 Pd–Pd (3.07 Å) bonds per nm², for the two new faces together.", "The slab's two sides differ, so its energy and stress are their means, and any pair of numbers is in the order of the terminations.", "The slab is bare and stoichiometric. A learned potential (PET-OMat) chose its cut and starting positions, from which r²SCAN relaxed it, with its middle held. A reconstruction may have been missed, and no other thickness was tried.", "The remaining notes are on the crystal's structure and ground state.", "A real form can lie above another if it is made at high pressure or temperature. DFT can also misrank two forms, as r²SCAN puts rutile above anatase, and hcp Co above bcc."], "caution": "Some of these results are doubtful; see the notes after them.", "values": {"mean_surface_energy_J_per_m2": 1.0, "work_function_eV": [3.03, 4.79], "mean_tensile_surface_stress_averaged_over_directions_N_per_m": 1.3, "outer_atoms_move_out_from_slab_middle_A": [{"La": -0.42}, {"Pd": -0.48}]}, "structure": {"cell": {"a": 4.338, "c": 10.406}, "sites": [["La", "2a", 0, 0, 0], ["Pd", "4d", 0, 0.5, 0.25], ["As", "4e", 0, 0, 0.3794]], "relaxed_in": "r²SCAN", "starting_structure": "a calculated one from the Materials Project", "slab": {"atoms": 20, "thickness_A": 16.0, "surface_cell": {"a": 4.34, "b": 6.04, "gamma": 111.0}}}, "ground_state": {"method": "r²SCAN", "program": "dft", "energy_above_hull_meV_per_atom": 24, "magnetic_order": "none"}, "notes_on_the_results": {"notes": ["Relaxing moves As atoms by up to 1.4 Å, so the values are of a face that has rearranged, and may no longer end as it was cut.", "Another cut of this face gives 1.04 J/m².", "The remaining notes are on the crystal's structure and ground state.", "The crystal lies 24 meV per atom above another structure of this formula, one built by analogy with a form of LaNi₂As₂, in space group P4/nmm."]}, "run_times": {"this_property": ["The learned potential PET-OMat, first guess at the structure, which DFT may not use (5 atoms): 9 s on 4 vCPUs (AMD EPYC).", "The learned potential PET-OMat, screening and relaxations of candidate slabs, 3 runs (at most 112 atoms): from 63 s (1 face) to 3.1 min (13 faces) on 16 vCPUs, summing to 5.4 min.", "r²SCAN relaxation in a fixed cell, 4 runs (cell with vacuum): from 43 s to 1.7 min (both of those: 20 atoms, 81 k-points, 6 steps) on 16 vCPUs (AMD EPYC), summing to 4.5 min.", "r²SCAN single point, 5 runs: from 25 s (10 atoms, 1,183 k-points) to 63 s (20 atoms, 169 k-points, cell with vacuum) on 16 vCPUs (AMD EPYC), summing to 4.0 min.", "r²SCAN single point, 2 runs (5 atoms): 58 s (2,873 k-points) and 68 s (2,184 k-points) on 4 vCPUs (AMD EPYC).", "Together these used 3.8 vCPU-hours.", "These runs were for 4 cuts of its faces together."]}}